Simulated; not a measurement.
{"formula": "LaCoS3", "space_group": "Pnma", "property": "orbital make-up of the electronic states", "method": {"name": "r²SCAN, with Löwdin's projections of the states", "program": "our DFT code", "known_error": "In our tests on 61 crystals, our DFT code and VASP agreed within 0.05 eV on a centre and 1 point on a share nine times in ten, but another choice of orbitals often changes a share by 10 to 60% of itself, and typically moves a centre by 0.1 eV, or by 0.3 for an early metal's d and 0.7 for a metal's p."}, "notes": ["Our DFT code projects the states on free atoms' orbitals, made orthogonal by Löwdin's method, and our own script averages over energy, so counts and shares are approximate.", "A shell's centre is the mean energy of the middle 80% of its filled states, over all its element's atoms, and its marks are the means around their 10% and 90% points. Its count includes its share of the bonds, so a formally empty shell has one too.", "Energies are from the valence-band top, and states are counted down to −12 eV, or −17 for La 5d and S 3p. A shell may have gaps between its marks, so its centre is a mean and needn't be a level. Weight in a distant band can pull a mark far out, and the centre too.", "The shares of the highest filled and the lowest empty state are means over any states that are degenerate with them. Those within 0.3 eV can differ, since a flatter band nearby can outweigh that state.", "The rest of the states lies in shells that aren't named, such as most elements' outer s, or in no orbital, as between the atoms. Most metals' empty p shells aren't projected on, so their neighbours' counts and shares take in part of that weight.", "The d shell of La is wide enough to take in part of the neighbours' states, so its weight in the filled states can be too high.", "The f shell of La is empty in the free atom, so its count is mixed in from other states, and its weight in the filled states depends much on the projection.", "r²SCAN puts the empty f levels of La too low, so their share of the lowest empty states can be too high."], "caution": "The crystal's structure or ground state is in some doubt; see the notes after the results.", "values": {"filled_shells": {"La 5d": {"electrons_per_atom": 1.8, "centre_eV": null, "lower_mark_eV": null, "upper_mark_eV": -1.8}, "La 4f": {"electrons_per_atom": 0.2, "centre_eV": -2.5, "lower_mark_eV": -4.5, "upper_mark_eV": -1.1}, "Co 3d": {"electrons_per_atom": 7.6, "centre_eV": -2.15, "lower_mark_eV": -4.4, "upper_mark_eV": -1.1}, "S 3p": {"electrons_per_atom": 4.5, "centre_eV": -3.61, "lower_mark_eV": -5.7, "upper_mark_eV": -1.4}}, "shares_within_0.3_eV_of_the_valence_band_top_percent": {"S 3p": 80, "Co 3d": 11, "La 5d": 3, "La 4f": 2, "the rest": 4}, "shares_within_0.3_eV_of_the_conduction_band_bottom_percent": {"Co 3d": 51, "S 3p": 25, "La 5d": 14, "La 4f": 3, "the rest": 7}, "shares_of_the_highest_filled_state_percent": {"S 3p": 83, "La 5d": 9, "Co 3d": 5, "La 4f": 1, "the rest": 3}, "shares_of_the_lowest_empty_state_percent": {"Co 3d": 56, "S 3p": 21, "La 5d": 14, "La 4f": 2, "the rest": 7}}, "structure": {"cell": {"a": 7.717, "b": 3.703, "c": 13.017}, "sites": [["La", "4c", 0.0943, 0.25, 0.17], ["Co", "4c", 0.3383, 0.25, 0.9506], ["S", "4c", 0.1972, 0.25, 0.7939], ["S", "4c", 0.3297, 0.25, 0.5011], ["S", "4c", 0.4941, 0.25, 0.0951]], "relaxed_in": "r²SCAN", "starting_structure": "a calculated one from the Alexandria database"}, "ground_state": {"method": "r²SCAN", "program": "our DFT code", "energy_above_hull_meV_per_atom": 71, "magnetic_order": "none"}, "notes_on_the_results": {"notes": ["Part of La 5d lies far down, among the s bands, which pull its lower mark down to −13.0 eV, and can pull its centre too, which comes out at −4.73 eV, so neither is given as a value.", "The remaining notes are on the crystal's structure and ground state.", "In r²SCAN, a gap as narrow as this crystal's is often half the real one, or less."]}, "run_times": {"this_property": ["Our DFT code, r²SCAN single point with density of states (20 atoms, 96 k-points, 525-point k-mesh for the density of states): 37 s on 16 vCPUs (AMD EPYC)."]}}